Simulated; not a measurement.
{"formula": "Sr2NiSi3", "space_group": "Fmmm", "property": "relaxed structure and formation energy", "method": {"name": "r²SCAN", "program": "dft", "known_error": "On alloys and other crystals with few anions or none in our tests, it missed measured formation enthalpies by 0.05 eV per atom and volumes by 1.5% on average. Its competing phases and elements may have used one too. Put on one zero, their energies agreed within 0.13 meV per atom in nine of ten, but about one magnetic run in fifty ended in another state."}, "notes": ["A learned potential took the relaxation's first steps, and DFT finished it. No distortion of lower symmetry was looked for, except any that an order of spins or orbitals brings, so the crystal may be unstable against one.", "The hull is built from a list of measured and predicted phases of these elements, in the same method. Most of those were relaxed by a learned potential and then loosely by DFT, which in a few left the potential's cell as it was.", "In our tests the cohesive energies of 22 transition metals missed by 0.4 eV per atom on average, and a compound carries its elements' errors in proportion.", "The states at the Fermi level are averaged over about 0.1 eV.", "A label such as Sr1 counts that element's sites, in the structure's order.", "The formation energy is relative to fcc Sr (ferromagnetic in r²SCAN, unlike the real metal; the moments lower that metal by about 8 meV per Sr atom), ferromagnetic fcc Ni and diamond Si."], "structure": {"cell": {"a": 8.104, "b": 9.363, "c": 14.048}, "sites": [["Sr", "8f", 0.25, 0.25, 0.25], ["Sr", "8h", 0, 0.2485, 0], ["Ni", "8i", 0, 0, 0.3331], ["Si", "8i", 0, 0, 0.1721], ["Si", "16n", 0.2411, 0, 0.4139]], "relaxed_in": "r²SCAN", "before_relaxation": {"source": "a calculated one from the Alexandria database", "space_group": "Fmmm", "cell": {"a": 8.141, "b": 9.355, "c": 14.121}, "sites": [["Sr", "8f", 0.25, 0.25, 0.25], ["Sr", "8h", 0, 0.2488, 0], ["Ni", "8i", 0, 0, 0.333], ["Si", "8i", 0, 0, 0.1714], ["Si", "16n", 0.2421, 0, 0.4143]]}}, "values": {"formation_energy_eV_per_atom": -0.56, "energy_above_hull_meV_per_atom": 5, "cohesive_energy_eV_per_atom": 4.27, "band_gap_eV": 0.0, "states_at_fermi_level_per_eV_per_atom": 0.4, "unenhanced_sommerfeld_coefficient_mJ_per_K2_per_mol_of_atoms": 0.94, "density_g_per_cm3": 3.97, "volume_Å3_per_atom": 22.21, "magnetic_order": "none", "dimensions_of_bonding": 3, "is_polar": false, "nearest_neighbours_Å": {"Ni–Si": 2.26, "Sr–Si": 3.28}, "neighbours": {"Sr1": "8 Si at 3.28 Å, 4 Ni at 3.31 Å and 6 Sr at 4.05 Å", "Sr2": "10 Si (4 at 3.29 and 6 at 3.36 Å), 2 Ni at 3.32 Å and 6 Sr at 4.05 Å", "Ni": "3 Si at 2.26 Å and 6 Sr (4 at 3.31 and 2 at 3.32 Å)", "Si1": "1 Ni at 2.26 Å, 2 Si at 2.42 Å and 6 Sr (4 at 3.28 and 2 at 3.36 Å)", "Si2": "1 Ni at 2.26 Å, 2 Si at 2.42 Å and 6 Sr (2 at 3.28, 2 at 3.29 and 2 at 3.36 Å)"}, "lowest_mixture_of_other_formulas": [{"formula": "SrNiSi2", "space_group": "R-3m", "share_of_atoms": 0.667, "formation_energy_eV_per_atom": -0.574, "structure_is_from": "Alexandria"}, {"formula": "SrSi", "space_group": "Cmcm", "share_of_atoms": 0.333, "formation_energy_eV_per_atom": -0.547, "structure_is_from": "the Materials Project"}], "energy_above_that_mixture_meV_per_atom": 5}, "notes_on_the_results": {"notes": ["Another structure of this formula, one from the Materials Project in space group P-6m2, lies 157 meV per atom above the crystal.", "The relaxed crystal is itself among the listed phases, one from Alexandria.", "No lower state came from starting with parallel or opposed spins."]}, "run_times": {"relaxation_and_ground_state": ["The learned potential PET-OMat, first guess at the structure, which DFT may not use (12 atoms): 9 s on 4 vCPUs (AMD EPYC).", "r²SCAN single point, 7 runs (12 atoms): from 13 s (45 k-points, spin-polarised) to 27 s (147 k-points, spin-polarised, light settings) on 4 vCPUs (AMD EPYC), summing to 2.1 min.", "r²SCAN single point, 5 runs: from 12 s (12 atoms, 360 k-points) to 14 s (24 atoms, 72 k-points, spin-polarised, light settings) on 16 vCPUs (AMD EPYC), summing to 67 s.", "r²SCAN relaxation (12 atoms, 144 k-points, 5 steps): 11 s on 16 vCPUs (AMD EPYC).", "r²SCAN single point with band energies (12 atoms, 189 k-points, bands at 136 k-points): 16 s on 16 vCPUs (AMD EPYC).", "Together these used 34 vCPU-minutes."]}}